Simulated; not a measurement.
{"formula": "Ba2As2S5", "space_group": "Pca2_1", "property": "orbital make-up of the electronic states", "method": {"name": "r²SCAN+rVV10, with Löwdin's projections of the states", "program": "our DFT code", "known_error": "In our tests on 61 crystals, our DFT code and VASP agreed within 0.05 eV on a centre and 1 point on a share nine times in ten, but another choice of orbitals often changes a share by 10 to 60% of itself, and typically moves a centre by 0.1 eV, or by 0.3 for an early metal's d and 0.7 for a metal's p."}, "notes": ["Our DFT code projects the states on free atoms' orbitals, made orthogonal by Löwdin's method, and our own script averages over energy, so counts and shares are approximate.", "A shell's centre is the mean energy of the middle 80% of its filled states, over all its element's atoms, and its marks are the means around their 10% and 90% points. Its count includes its share of the bonds, so a formally empty shell has one too.", "Energies are from the valence-band top, and states are counted down to −17 eV. A shell may have gaps between its marks, so its centre is a mean and needn't be a level. Weight in a distant band can pull a mark far out, and the centre too.", "The shares of the highest filled and the lowest empty state are means over any states that are degenerate with them. Those within 0.3 eV can differ, since a flatter band nearby can outweigh that state.", "The rest of the states lies in shells that aren't named, such as most elements' outer s, or in no orbital, as between the atoms. Most metals' empty p shells aren't projected on, so their neighbours' counts and shares take in part of that weight.", "The empty d shell of Ba is projected on for the shares, and not for the counts.", "The d shell of Ba is wide enough to take in part of the neighbours' states, so its weight in the filled states can be too high.", "These states are calculated without spin–orbit coupling, which would split Ba 5p.", "The remaining notes are on the crystal's structure and ground state.", "The gap in r²SCAN+rVV10 is typically 20 to 30% too narrow, by our tests."], "values": {"filled_shells": {"Ba 5p": {"electrons_per_atom": 6.0, "centre_eV": -12.33, "lower_mark_eV": -13.1, "upper_mark_eV": -11.7}, "As 4s": {"electrons_per_atom": 1.7, "centre_eV": -10.68, "lower_mark_eV": -15.1, "upper_mark_eV": -2.9}, "As 4p": {"electrons_per_atom": 2.8, "centre_eV": null, "lower_mark_eV": null, "upper_mark_eV": -1.6}, "S 3p": {"electrons_per_atom": 4.8, "centre_eV": -2.3, "lower_mark_eV": -5.5, "upper_mark_eV": -0.9}}, "shares_within_0.3_eV_of_the_valence_band_top_percent": {"S 3p": 67, "As 4p": 17, "As 4s": 10, "Ba 5d": 3, "the rest": 4}, "shares_within_0.3_eV_of_the_conduction_band_bottom_percent": {"As 4p": 34, "S 3p": 33, "As 4s": 13, "Ba 5d": 8, "the rest": 11}, "shares_of_the_highest_filled_state_percent": {"S 3p": 65, "As 4p": 17, "As 4s": 12, "Ba 5d": 2, "the rest": 3}, "shares_of_the_lowest_empty_state_percent": {"As 4p": 34, "S 3p": 30, "As 4s": 14, "Ba 5d": 9, "the rest": 13}}, "structure": {"cell": {"a": 17.268, "b": 9.254, "c": 11.926}, "sites": [["Ba", "4a", 0.0734, 0.0032, 0], ["Ba", "4a", 0.0751, 0.5061, 0.0117], ["Ba", "4a", 0.1756, 0.5007, 0.346], ["Ba", "4a", 0.1777, 0.9878, 0.3533], ["As", "4a", 0.0062, 0.7211, 0.274], ["As", "4a", 0.1269, 0.1415, 0.66], ["As", "4a", 0.13, 0.7728, 0.7016], ["As", "4a", 0.2403, 0.2731, 0.0832], ["S", "4a", 0.0042, 0.5171, 0.7626], ["S", "4a", 0.0385, 0.9518, 0.7289], ["S", "4a", 0.052, 0.7482, 0.4505], ["S", "4a", 0.0734, 0.2093, 0.4968], ["S", "4a", 0.1168, 0.7615, 0.1789], ["S", "4a", 0.1317, 0.2359, 0.1785], ["S", "4a", 0.1811, 0.7553, 0.8738], ["S", "4a", 0.1968, 0.2462, 0.9045], ["S", "4a", 0.2124, 0.9464, 0.6192], ["S", "4a", 0.2427, 0.508, 0.5968]], "relaxed_in": "r²SCAN+rVV10", "starting_structure": "a measured one from the Crystallography Open Database"}, "ground_state": {"method": "r²SCAN+rVV10", "program": "our DFT code", "energy_above_hull_meV_per_atom": 0, "magnetic_order": "none"}, "notes_on_the_results": {"notes": ["Part of As 4p lies far down, among the s bands, which pull its lower mark down to −12.7 eV, and can pull its centre too, which comes out at −5.02 eV, so neither is given as a value.", "The highest energy at which Ba 5p holds most of the states is −11.91 eV, with no empty range between that and the next filled states."]}, "run_times": {"this_property": ["Our DFT code, r²SCAN+rVV10 single point with density of states, 2 runs (72 atoms, 3×3×3 k-mesh, 120-point k-mesh for the density of states): 19 to 20 min each on 16 vCPUs (AMD EPYC).", "Of these, the runs added for the analysis of the shells (methods run: r²SCAN+rVV10) used 5.3 vCPU-hours.", "Of these, the runs added for the analysis of the band edges (methods run: r²SCAN+rVV10) used 5.1 vCPU-hours.", "A calculation may also rest on runs that weren't added for it."]}}